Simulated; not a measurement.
{"defect": "a regular Ga atom, as a place where a carrier may trap itself", "place": "5.5 Å into the amorphous InGa₃Zn₂O₈ from interface 1, amorphous InGa₃Zn₂O₈ under amorphous HfO₂", "stack": "amorphous HfO₂ on amorphous InGa₃Zn₂O₈", "series": ["regular sites of one stack as traps, in a stack of amorphous HfO₂ on amorphous InGa₃Zn₂O₈"], "model": "The clean cell has 260 atoms and is 11.0 × 11.0 Å in the plane. It repeats 14 Å of amorphous InGa₃Zn₂O₈ and 12 Å of amorphous HfO₂, with no vacuum. The periodic stack has 14 Å of amorphous InGa₃Zn₂O₈ and 12 Å of amorphous HfO₂, with two abrupt interfaces and no hydrogen. Both glasses were melted and quenched together, with walls to keep their cations from mixing, on the learned potential NEP89, and then annealed on the learned potential PET-MAD, while a restraint kept the layers from polarising along the normal. This one was chosen from 8 that r²SCAN relaxed, by their energies, gaps, built-in fields and odd coordinations. It was quenched as InGaZnO₄, and Ga then replaced half of the In, evenly in depth and on the sites with fewer neighbours. r²SCAN aged it by keeping whichever of 601 local disturbances lowered it, and relaxed its atoms and its period at a fixed area. The glass rearranged on that replacement, with atoms moving by up to 2.3 Å, so a site may have other neighbours than in the InGaZnO₄ stack. It is one model of many possible local structures.", "method": "Plane-wave PAW DFT in our DFT code, with waves that fade out about a cutoff of 510 eV and end at 561, the one k-point (¼, ¼, ¼) and 0.01 eV of Gaussian smearing. The meta-GGA r²SCAN and the screened hybrid HSE06 each relaxed all the atoms, at a fixed lattice. The learned potential PET-MAD, which knows no charge, relaxed 40 starts near this site and proposed 10 forms. Rough neutral single points, and then the relaxed states' orbitals, suggested which charges could be stable with the Fermi level between about 0.0 and 3.1 eV on HSE06's scale below. No charge past ±4 was tried, nor past ±2 in a cell that differs from the clean one only by an O atom or an added H. r²SCAN relaxed the likeliest forms, and some that were built by rule, with the charge 0 or −1. In each charge that it held, it also relaxed any new form among the lowest two that another learned potential found from those forms and 32 or more distortions. That search had two rounds, whose starts and forms are counted together, repeats included. The second had more and other distortions, and handed up to twice as many forms to r²SCAN. HSE06 relaxed the lowest of them and further starts, with the charge 0 or −1. Each charge's lowest state was then solved again, in every functional, with a free spin and a search for lower electronic states. A charge counts only if it stays at the defect. Its periodic images are removed by this study's own solution of Komsa and Pasquarello's model, with a Gaussian charge and a fitted dipole between layers of calculated permittivity, lined up at the far atoms. As a check, HSE06 relaxed each state again in a cell of twice the area, without that search. A layer's band edges are calculated apart, in the same functional on a k-mesh, and lined up by the potential at its inner atoms. They are the bulk material's, and lack a thin layer's confinement, though a monolayer's are those of the lone sheet. A crystal's have r²SCAN's shift from spin–orbit coupling, which nothing else has, and a glass's lie in the tails of its bands. No energy has vibrations or temperature.", "known_errors": "Against 10 measured levels of dangling bonds at Si and SiC under SiO₂, HSE06 was 0.58 eV off on average (28% of the gap). That failed our check, as it did no better between like cases than predicting no change. On Si its +1/0 levels were on average 0.31 eV too low (28%), and its 0/−1 levels 0.13 eV too high (12%). On SiC those of a C adatom over a second-layer C, which may not be the measured centre, were 2.01 eV too high (62%). Against 46 measured levels of main-group defects in bulk crystals, placed in the middle of such stacks' channels, HSE06 gave a value for 43, and was 0.13 eV off on average (7% of the gap). That missed our marks, but beat predicting no change between like cases. Against 24 measured levels of transition metals placed likewise, HSE06 was 0.18 eV off on average (13% of the gap). That passed our check. Against 9 measured levels in insulators, which are less surely assigned, HSE06 gave a value for 7, and was 0.54 eV off on average (8% of the insulator's calculated gap), mostly too low. That missed our marks, but beat predicting no change between like cases. Against 36 measured valence offsets at insulators, HSE06 was 0.73 eV off on average (36% of their size), mostly too low. That missed our marks, but beat predicting no change between like cases. HSE06's isotropic hyperfine couplings were a median of 22% from 9 measured ones. That missed our marks, but beat predicting no change between like cases. A 4×4 k-mesh moved r²SCAN's formation energies of seven defects by up to 0.03 eV (about 1%) in a stack on Si that is 12 Å wide, and a Si vacancy's by 0.18 eV (about 5%) in one of 11 Å. The search for forms had one round unless the method says two, and it can miss a lower one, above all in a glass. After one round, a harder search put some charge over 0.1 eV lower in r²SCAN in 18 of 70 random defects, by 0.55 eV on average (19% of those formation energies) and up to 1.3. After two, a third round did so in 8 of 50 others, by 0.47 eV on average (23% of those formation energies) and up to 1.0. A state with fewer than two unpaired electrons had our DFT code's light search for lower electronic states, and its standard one lowered none of 180 such states. In 139 defects, VASP's r²SCAN levels on the same structures differed by 0.02 eV on average (0.8% of the first layer's HSE06 gap).", "notes": ["The clean stack has this site as it stands, so the formation energies are only those of charging or reshaping it.", "None of the other charges that were tried gave HSE06 a deep level in that range. This cell can't show a shallow level.", "In HSE06 the valence band of amorphous HfO₂ reaches into the gap of amorphous InGa₃Zn₂O₈, to 0.40 eV, so a level or a Fermi level under that lies in that band."], "conventions": "Edges, levels and orbitals count from each functional's own valence edge of amorphous InGa₃Zn₂O₈, where that layer comes nearest to the defect. A formation energy has the Fermi level there. Atoms keep their numbers in the clean stack. The near atoms' places count from the defect's centre, with z across the layers. Each is at its periodic image nearest that, so a bond may cross the cell's edge. An IAO charge is an atom's charge in our DFT code's intrinsic atomic orbitals.", "the_site_in_the_clean_stack_in_HSE06": {"atoms": [{"atom": "Ga30", "bonds_angstrom": ["O 1.863", "O 1.879", "O 1.891", "O 1.967"], "bond_angles_degrees": [88.8, 94.1, 97.7, 98.8, 107.4, 151.8], "iao_charge": 1.08}]}, "band_edges_eV": {"HSE06": {"amorphous InGa₃Zn₂O₈": {"valence": 0.0, "conduction": 2.86}, "amorphous HfO₂": {"valence": 0.4, "conduction": 5.95}}, "HISS": {"amorphous InGa₃Zn₂O₈": {"valence": 0.0, "conduction": 3.81}, "amorphous HfO₂": {"valence": 0.43, "conduction": 6.79}}, "TASK": {"amorphous InGa₃Zn₂O₈": {"valence": 0.0, "conduction": 2.71}, "amorphous HfO₂": {"valence": 0.26, "conduction": 5.58}}, "r²SCAN": {"amorphous InGa₃Zn₂O₈": {"valence": 0.0, "conduction": 1.71}, "amorphous HfO₂": {"valence": 0.29, "conduction": 4.73}}}, "lowest held charges as the Fermi level rises through the gap of amorphous InGa₃Zn₂O₈": {"HSE06": ["0"], "HISS": ["0"], "TASK": ["0"], "r²SCAN": ["0"]}, "charge_states": [{"charge": "0", "formation_energy_eV": {"HSE06": 0.0, "HISS": 0.0, "r²SCAN": 0.0}, "in_HSE06": {"net_spin_moment_mu_B": 0, "atoms": [{"atom": "Ga30", "bonds_angstrom": {"O79": 1.863, "O185": 1.879, "O116": 1.891, "O115": 1.966}, "bond_angles_degrees": [88.9, 94.2, 97.7, 98.9, 107.5, 151.7], "iao_charge": 1.08, "iao_charge_in_the_clean_stack": 1.08}], "largest_move_of_a_host_atom_angstrom": {"within 5 Å": 0.0, "beyond": 0.0}, "included_correction_for_periodic_images_eV": 0.0, "near_atoms_angstrom": {"Ga30": [0.0, 0.0, 0.0], "O79": [0.0, 0.34, 1.83], "O185": [-1.6, -0.89, -0.41], "O116": [0.89, -0.33, -1.63], "O115": [-0.82, 1.68, -0.62], "O83": [1.51, -1.85, 0.47], "Ga14": [-2.47, 0.44, -1.43], "Zn56": [1.1, -2.33, -1.51], "O66": [2.14, 1.98, -0.87], "Ga4": [0.54, 2.75, -1.39], "O197": [-0.95, -2.33, 1.93], "Ga33": [-1.59, 0.29, 2.82], "Zn58": [1.58, -0.2, 2.93], "Ga29": [-2.46, -2.24, 0.66], "O132": [3.05, 0.13, 1.78], "Ga20": [0.82, -2.96, 1.82], "Zn48": [2.88, 2.01, 0.83]}}, "change of HSE06's formation energy in a cell of twice the area, eV": 0.0}], "charges_tried_and_not_held": {"HSE06": {"−1": "an electron lay in the stack's own empty states, wholly or in part"}, "r²SCAN": {"−1": "an electron lay in the stack's own empty states, wholly or in part"}}, "run_times": ["r²SCAN relaxation in our DFT code (260 atoms): 227 s on 16 vCPUs (AMD EPYC).", "search of the defect's forms with the learned potential PET-MAD, 2 runs (260 atoms): 99 to 191 s each on 16 vCPUs (Intel Xeon).", "r²SCAN single point with a search for lower states in our DFT code (260 atoms): 201 s on 32 vCPUs (AMD EPYC).", "r²SCAN rough single points on the proposed forms in our DFT code, 2 runs (260 atoms): 73 to 263 s each on 16 vCPUs (AMD EPYC 9755).", "r²SCAN relaxation in our DFT code, 4 runs (260 atoms): 17 to 28 s each on one H100.", "relaxations with a learned potential, and not DFT, 2 runs (260 atoms): 9 to 16 s each on one shared H100.", "r²SCAN single point with a search for lower states in our DFT code (260 atoms): 19 s on one H100.", "HSE06 relaxation in our DFT code (260 atoms): 405 s on 32 vCPUs (AMD EPYC).", "HSE06 single point with a search for lower states in our DFT code (260 atoms): 1,134 s on 32 vCPUs (AMD EPYC).", "HSE06 relaxation in our DFT code, 3 runs (260 to 520 atoms): 23 to 54 s each on one H100.", "HSE06 single point with a search for lower states in our DFT code (260 atoms): 63 s on one H100.", "HISS single point with a search for lower states in our DFT code (260 atoms): 78 s on one H100.", "HISS single point with a search for lower states in our DFT code (260 atoms): 1,857 s on 32 vCPUs (Intel Xeon).", "TASK single point with a search for lower states in our DFT code (260 atoms): 22 s on one H100.", "TASK single point with a search for lower states in our DFT code (260 atoms): 219 s on 32 vCPUs (AMD EPYC).", "HSE06 relaxation in our DFT code (520 atoms): 54 s on one H200."]}